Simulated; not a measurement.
{"formula": "Cs2NaTbCl6", "space_group": "Fm-3m", "property": "effective masses", "method": {"name": "r²SCAN+rVV10 without spin–orbit coupling or phonons, as the bare bands' conductivity masses, averaged over each edge's carriers at 300 K", "program": "Our DFT code and BoltzTraP2 26.3.1", "known_error": "We have no test with 4f electrons in the core, and in our tests against HSE06 with spin–orbit coupling, r²SCAN's mean masses were 8% off for the electrons of 12 semiconductors and 13% off for the holes of nine, which were mostly too light."}, "notes": ["The distance to the next band is the least at one k-point, among the states within 0.1 eV of the edge.", "Real 4f levels, which are left out, can lie within the gap, and then take the place of a band edge.", "Spin–orbit coupling splits a degenerate valence top, and in our tests on nine cubic crystals made the holes' density-of-states mass 1.8 times lighter.", "The remaining notes are on the crystal's structure and ground state.", "Tb is calculated as trivalent, with its 4f electrons held in the core, so their moment and levels are left out. Its PAW file is pslibrary's, regenerated with an added f projector that was set by agreement with VASP.", "The gap in r²SCAN+rVV10 is usually too narrow, but the 4f levels that are left out, above all Pr's and Tb's, can really lie inside a wide gap, and make the real one narrower still."], "structure": {"cell": {"a": 10.658}, "sites": [["Cs", "8c", 0.25, 0.25, 0.25], ["Na", "4a", 0, 0, 0], ["Tb", "4b", 0.5, 0.5, 0.5], ["Cl", "24e", 0.2535, 0, 0]], "relaxed_in": "r²SCAN+rVV10", "starting_structure": "a calculated one from the Materials Project"}, "values": {"electron_mass_mₑ": 1.6, "electron_density_of_states_mass_mₑ": 3.6, "effective_density_of_conduction_states_at_300_K_per_cm3": 1.7e+20, "conduction_bottom_at": "Γ", "distance_to_the_next_conduction_band_eV": 0.0, "hole_mass_mₑ": 2.4, "hole_density_of_states_mass_mₑ": 8.9, "effective_density_of_valence_states_at_300_K_per_cm3": 6.7e+20, "valence_top_at": "Γ", "distance_to_the_next_valence_band_eV": 0.0}, "ground_state": {"method": "r²SCAN+rVV10", "program": "our DFT code", "energy_above_hull_meV_per_atom": 0, "magnetic_order_without_4f_moments": "none"}, "notes_on_the_results": {"notes": ["Three bands meet at the conduction bottom.", "Three bands meet at the valence top."]}, "run_times": {"this_property": ["Our DFT code, r²SCAN+rVV10 single point with band energies, 3 runs (10 atoms, 3×3×3 k-mesh): from 5 s (bands at 1 k-point) to 10 s (bands at 16 k-points) on 4 vCPUs (AMD EPYC), summing to 22 s.", "Our DFT code, r²SCAN+rVV10 single point with band energies, 4 runs (10 atoms, 3×3×3 k-mesh): from 5 s (bands at 80 k-points) to 12 s (bands at 320 k-points) on 16 vCPUs (AMD EPYC), summing to 38 s.", "BoltzTraP2, band interpolation and Boltzmann transport (10 atoms, 9 bands, 205 irreducible k-points): 17 s on 4 vCPUs (AMD EPYC).", "Together these used 13 vCPU-minutes."]}}